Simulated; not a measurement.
{"formula": "ZnSn2O5", "space_group": "Cmcm", "property": "point defect", "of": {"defect": "Sn on Zn's site"}, "method": {"name": "r²SCAN supercell at one k-point, searched from several starting structures in PBEsol, relaxed in VASP, given its energies by single points in our DFT code, corrected for its size, and set against HSE06's band edges", "program": "VASP 6.6.1 for the supercells' structures, with our DFT code for their energies, our DFT code for the band edges and the permittivity, and pydefect 0.10.1 for the correction", "known_error": "This sort of defect wasn't checked systematically, but donors' levels deeper than 0.1 eV were 0.4 eV from measured ones on average, and anion vacancies' 0.6 eV; formation energies were 0.5 eV off for Schottky and Frenkel pairs, nearly all in halides, and a like calculation of neutral oxygen vacancies was 0.8 eV off. All those tests but the oxygen vacancies' had VASP's energies for the supercells, and not our DFT code's. The cells weren't relaxed again in our DFT code, which would usually change the energies only slightly."}, "notes": ["Charges from +2 to 0 were calculated, in a supercell of 80 atoms whose images lie 10.3 Å apart. There, at one mean-value k-point, away from Γ, VASP relaxed ten defect structures with PBEsol, and then, with r²SCAN, the best at each charge that the defect held. A relaxation stops, often at its first step in the second functional, once it is predicted to gain under 4 meV more in the first or 8 meV in the second, and that gain is counted. One that runs out of steps may have up to 50 meV left. The size correction (after Kumagai and Oba) uses a static permittivity of 9.2 to 15.7 by axis.", "The remaining notes are on the crystal's structure and ground state.", "The gap of an oxide of Zn, Cd, In or tetravalent Sn in r²SCAN is often half the real one."], "caution": "Some of these results are doubtful; see the notes after them.", "structure": {"cell": {"a": 3.937, "b": 10.326, "c": 10.28}, "sites": [["Zn", "4c", 0, 0.1823, 0.25], ["Sn", "8f", 0, 0.1368, 0.567], ["O", "4c", 0, 0.7752, 0.25], ["O", "8f", 0, 0.0513, 0.1135], ["O", "8f", 0, 0.3076, 0.06]], "relaxed_in": "r²SCAN", "starting_structure": "a calculated one from the Alexandria database"}, "values": {"host_band_gap_eV": 2.74, "stable_charges": [2, 1, 0], "further_charges_may_be_stable": true, "transition_levels": [{"charges": "+2/+1", "above_valence_band_eV": 2.65, "below_conduction_band_eV": 0.09, "kind": "shallow donor"}, {"charges": "+1/0", "above_valence_band_eV": 2.72, "below_conduction_band_eV": 0.02, "kind": "shallow donor"}], "formation_energy_with_fermi_level_at_valence_band_top_eV": {"+2": -4.76, "+1": -2.11, "0": 0.61}, "formation_energy_with_fermi_level_in_mid_gap_eV": -2.02, "growth_for_these_energies": {"favours_the_defect": "most", "chemical_potentials_from_elements_at_0_K_eV": {"Sn": 0.0, "Zn": -0.47}, "in_equilibrium_with": ["the phases into which the crystal would decompose, in its place", "elemental Sn", "solid SnO₂ from the Materials Project", "solid ZnO from the Materials Project"]}, "opposite_growth": {"chemical_potentials_from_elements_at_0_K_eV": {"Sn": -3.41, "Zn": -2.17}, "in_equilibrium_with": ["the phases into which the crystal would decompose, in its place", "O₂ gas at 1000 K and 1 bar", "solid SnO₂ from the Materials Project", "solid ZnO from the Materials Project"], "adds_to_formation_energy_eV": 1.7}}, "ground_state": {"method": "r²SCAN", "program": "our DFT code", "energy_above_hull_meV_per_atom": 85, "magnetic_order": "none"}, "notes_on_the_results": {"notes": ["Aligned by the mean electrostatic potential, HSE06's valence-band top lies 0.87 eV below r²SCAN's, and its conduction-band bottom 0.25 eV above r²SCAN's, whose gap is 1.62 eV with the supercell's settings. These values leave out spin–orbit coupling, which hardly changes the ground state's gap. Unless it is said below, a deep level stays put while those edges move, so its depth changes by that edge's shift.", "The formation energies and levels are from single points in our DFT code with r²SCAN, at the same k-point, on the structures that VASP relaxed: the perfect cell's and the defect's at a charge of +2. The elements' energies are our DFT code's too, as the chemical potentials are. The structures, the spins, the orbitals that decide which states count and the band masses are VASP's. So are r²SCAN's own gap and band edges above.", "The level (+2/+1) is shallow: no deeper state of its electron was found by a search that began in PBEsol, and a hydrogen-like model with a calculated band mass of 0.25 free-electron masses binds it by roughly 0.087 eV. The level (+1/0) is shallow: no deeper state of its electron was found by a search that began in PBEsol, and a hydrogen-like model with a calculated band mass of 0.25 free-electron masses binds it by roughly 0.022 eV.", "At a charge of +2, it has 6 O at 2.00 to 2.18 Å, where Zn had 6 O at 1.95 to 2.34 Å.", "These energies put the crystal 85 meV per atom above its competing phases of other formulas, so it is taken as level with them, which narrows the chemical potentials' range or fixes them.", "No run was made at a negative charge, since the search stops where PBEsol shows no level of the defect's own for more electrons, so such a state isn't ruled out.", "O₂ is taken as no richer than at 1000 K and 1 bar, and all else is at 0 K. With the Fermi level less than 2.38 eV above the valence-band top its energy is below zero, so it would form until it had pushed the Fermi level back. No growth is in equilibrium with so unstable a crystal. Its own atoms' chemical potentials are on average 0.09 eV higher than those that are used, and one element's may be many times that, which would shift the formation energies, but not the levels.", "Only the nearest neighbours are listed, so longer bonds may be left out. HSE06 often makes so wide a gap too narrow, by a few tenths of an eV or, in the widest, by over 2 eV, so levels may lie further from one edge or both than is given, and one just inside the true gap may be missed. The edges' error also passes into the formation energies of charged states, and of those with a shallow or localised carrier."]}, "run_times": {"this_property": ["Our DFT code, r²SCAN single point, 3 runs: from 11 s (16 atoms, 48 k-points) to 32 s (80 atoms, 1 k-point) on 4 vCPUs (Intel Xeon), summing to 69 s.", "Our DFT code, HSE06 single point with band energies (16 atoms, 81 k-points, bands at 3 k-points): 83 s on 16 vCPUs (Intel Xeon).", "Our DFT code, r²SCAN single point with band energies (16 atoms, 96 k-points, bands at 4 k-points): 12 s on 4 vCPUs (Intel Xeon 6975P-C).", "Our DFT code, r²SCAN DFPT Γ-point phonons, permittivity and Born charges with their ground state (16 atoms, 80 k-points, further k-points of its own for the field's response): 6.0 min on 4 vCPUs (Intel Xeon Platinum 8488C).", "pydefect, finite-size charge corrections, 7 runs: 2 to 4 s each on 4 vCPUs (AMD EPYC), summing to 21 s.", "Its runs, timed or not, include those on the perfect crystal, and any on an element, but not those behind its hull of competing phases."]}}